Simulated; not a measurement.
{"formula": "TaNb10", "space_group": "C2/m", "property": "relaxed structure and formation energy", "method": {"name": "r²SCAN", "program": "dft", "known_error": "On alloys and other crystals with few anions or none in our tests, it missed measured formation enthalpies by 0.05 eV per atom and volumes by 1.5% on average. Its competing phases and elements may have used any of our builds. Put on one zero, their energies agreed within 0.13 meV per atom in nine of ten, but about one magnetic run in fifty ended in another state."}, "notes": ["A learned potential took the relaxation's first steps, and DFT finished it. No distortion of lower symmetry was looked for, except any that an order of spins or orbitals brings, so the crystal may be unstable against one.", "The values with spin–orbit coupling rest on a further run, with no atom moved. All the others leave it out.", "The hull is built from a list of measured and predicted phases of these elements, in the same method. Most of those were relaxed by a learned potential and then loosely by DFT, which in a few left the potential's cell as it was.", "In our tests the cohesive energies of 22 transition metals missed by 0.4 eV per atom on average, and a compound carries its elements' errors in proportion.", "The states at the Fermi level are averaged over about 0.1 eV.", "A label such as Nb1 counts that element's sites, in the structure's order.", "The formation energy is relative to bcc Ta and bcc Nb.", "Our list of phases has no other structure of this formula, so none was compared."], "structure": {"cell": {"a": 16.827, "b": 3.307, "c": 7.384, "beta": 105.21}, "sites": [["Ta", "2a", 0, 0, 0], ["Nb", "4i", 0.0906, 0, 0.4509], ["Nb", "4i", 0.181, 0, 0.9096], ["Nb", "4i", 0.2734, 0, 0.364], ["Nb", "4i", 0.3631, 0, 0.8184], ["Nb", "4i", 0.4544, 0, 0.2744]], "relaxed_in": "r²SCAN", "before_relaxation": {"source": "a guess, made by putting other elements into another crystal's structure, and relaxing or resizing it with learned potentials", "space_group": "C2/m", "cell": {"a": 16.917, "b": 3.313, "c": 7.417, "beta": 105.14}, "sites": [["Ta", "2a", 0, 0, 0], ["Nb", "4i", 0.0904, 0, 0.4487], ["Nb", "4i", 0.1808, 0, 0.9091], ["Nb", "4i", 0.2742, 0, 0.3657], ["Nb", "4i", 0.3628, 0, 0.8188], ["Nb", "4i", 0.4545, 0, 0.274]]}}, "values": {"formation_energy_eV_per_atom": -0.001, "energy_above_hull_meV_per_atom": 0, "cohesive_energy_eV_per_atom": 6.57, "band_gap_eV": 0.0, "states_at_fermi_level_per_eV_per_atom": 1.38, "unenhanced_sommerfeld_coefficient_mJ_per_K2_per_mol_of_atoms": 3.26, "density_g_per_cm3": 9.3, "volume_Å3_per_atom": 18.02, "magnetic_order": "none", "formation_energy_with_spin_orbit_eV_per_atom": -0.002, "band_gap_with_spin_orbit_eV": 0.0, "states_at_fermi_level_with_spin_orbit_per_eV_per_atom": 1.39, "dimensions_of_bonding": 3, "is_polar": false, "nearest_neighbours_Å": {"Nb–Nb": 2.85, "Ta–Nb": 2.87}, "neighbours": {"Ta": "12 Nb (8 at 2.87 and 4 at 3.28 Å) and 2 Ta at 3.31 Å", "Nb1": "13 Nb (8 at 2.85 to 2.87 and 5 at 3.30 to 3.33 Å) and 1 Ta at 3.28 Å", "Nb2": "13 Nb (8 at 2.85 to 2.88 and 5 at 3.31 to 3.33 Å) and 1 Ta at 3.28 Å", "Nb3": "14 Nb (8 at 2.86 to 2.87 and 6 at 3.28 to 3.31 Å)", "Nb4": "12 Nb (6 at 2.85 to 2.86 and 6 at 3.30 to 3.32 Å) and 2 Ta at 2.87 Å", "Nb5": "12 Nb (6 at 2.85 to 2.87 and 6 at 3.28 to 3.32 Å) and 2 Ta at 2.87 Å"}, "lowest_mixture_of_other_formulas": [{"formula": "TaNb15", "space_group": "Cmmm", "share_of_atoms": 0.773, "formation_energy_eV_per_atom": -0.001, "structure_is_by_analogy": true}, {"formula": "Ta3Nb13", "space_group": "Amm2", "share_of_atoms": 0.227, "formation_energy_eV_per_atom": -0.003, "structure_is_from": "Alexandria"}], "energy_above_that_mixture_meV_per_atom": 0}, "notes_on_the_results": {"notes": ["The relaxed crystal is itself among the listed phases, one built by analogy with a form of TaNb₂W₈.", "No lower state came from starting with parallel or opposed spins."]}, "run_times": {"relaxation_and_ground_state": ["The learned potential PET-MAD, first guess at the structure, which DFT may not use (11 atoms): 12 s on 4 vCPUs (AMD EPYC).", "r²SCAN single point, 2 runs (11 atoms): 12 s (192 k-points, light settings) and 13 s (60 k-points, spin-polarised) on 4 vCPUs (AMD EPYC).", "r²SCAN single point, 21 runs (11 atoms): from 9 s to 28 s (both of those: 192 k-points, spin-polarised, light settings) on 16 vCPUs, summing to 4.9 min.", "r²SCAN relaxation, 2 runs (11 atoms, 5 steps): 10 s (225 k-points) and 17 s (450 k-points) on 16 vCPUs (AMD EPYC).", "r²SCAN single point with band energies (11 atoms, 240 k-points, bands at 386 k-points): 17 s on 16 vCPUs (AMD EPYC).", "r²SCAN single point with density of states (11 atoms, 96 k-points, 768-point k-mesh for the density of states): 15 s on 16 vCPUs (AMD EPYC).", "r²SCAN+SOC single point with density of states (11 atoms, 96 k-points, 768-point k-mesh for the density of states): 45 s on 16 vCPUs (Intel Xeon).", "Together these used 1.8 vCPU-hours."]}}